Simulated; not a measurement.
{"formula": "BaSb2F12", "space_group": "P-1", "property": "Mössbauer parameters", "of": {"nucleus": "121Sb"}, "method": {"name": "r²SCAN+rVV10", "program": "dft", "known_error": "In our tests its isomer shifts missed 16 measured ones by 0.5 mm/s on average, and its quadrupole couplings missed 83 measured ones of various elements, three of them Sb's, by 10% in the median."}, "notes": ["The parameters are for atoms at rest. Velocities are for the γ ray of 37.13 keV. The coupling is eQVzz, for the ground level's tabulated quadrupole moment Q of −543 mb (Stone, IAEA, INDC(NDS)-0833, 2021).", "The isomer shift is against InSb, from the density at the nucleus by a straight line that is fitted to the measured shifts of 16 sites. In our tests that line put InSb itself at +0.47 mm/s, and not at zero. How well it ranks similar crystals hasn't been tested.", "Spin–orbit coupling is left out, which can move the gradients at and beside Sb. In our tests it moved some heavy elements' by next to nothing, and Bi's in Bi₂Se₃ by over half.", "Where the asymmetry is near 1, the signs and Vzz's axis say little.", "The remaining notes are on the crystal's structure and ground state.", "The gap of a halide in r²SCAN+rVV10 is typically 25 to 35% too narrow, by our tests."], "structure": {"cell": {"a": 4.916, "b": 4.923, "c": 8.864, "alpha": 101.96, "beta": 91.98, "gamma": 96.95}, "sites": [["Ba", "1a", 0, 0, 0], ["Sb", "2i", 0.4023, 0.3105, 0.7181], ["F", "2i", 0.1253, 0.4637, 0.8501], ["F", "2i", 0.1724, 0.9656, 0.7027], ["F", "2i", 0.2405, 0.4017, 0.547], ["F", "2i", 0.3116, 0.8524, 0.3812], ["F", "2i", 0.3781, 0.336, 0.2176], ["F", "2i", 0.4593, 0.7797, 0.092]], "relaxed_in": "r²SCAN+rVV10", "starting_structure": "a calculated one from the Alexandria database"}, "values": {"sites": {"Sb": {"isomer_shift_mm_per_s": 9.85, "quadrupole_coupling_mm_per_s": -1.28, "Vzz_1e21_V_per_m2": 2.92, "asymmetry": 0.86, "Vzz_axis": "at 72° to its shortest bond (to F)"}}}, "ground_state": {"method": "r²SCAN+rVV10", "program": "dft", "energy_above_hull_meV_per_atom": 0, "magnetic_order": "none"}, "notes_on_the_results": {"notes": ["By Löwdin's projections, Sb's valence shell holds 0.88 s and 1.47 p electrons, of which the p orbital along the axis of Vzz holds 0.49 electrons, and the two across it 0.49 each on average. These counts move charge from anions to cations, so they compare only between sites with like neighbours, and to about 0.03 electron. In our tests an imbalance of under 0.2 electron followed the gradient poorly. In a few test crystals an s electron was worth about −19 mm/s of shift, and a p electron +1.", "The remaining notes are on the crystal's structure and ground state.", "The crystal's relaxation began in space group P1 with 15 atoms in the primitive cell, and ended within 0.03 Å of the higher symmetry of space group P-1."]}, "run_times": {"this_property": ["r²SCAN+rVV10 single point with electric field gradients (15 atoms, 192 k-points): 18 s on 16 vCPUs (AMD EPYC).", "r²SCAN+rVV10 single point (15 atoms, 192 k-points): 17 s on 16 vCPUs (AMD EPYC).", "Together these used 9.3 vCPU-minutes."]}}